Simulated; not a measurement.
{"formula": "C13H18N4O3S", "space_group": "P-1", "property": "orbital make-up of the electronic states", "method": {"name": "r²SCAN+rVV10, with Löwdin's projections of the states", "program": "our DFT code", "known_error": "In our tests on 61 crystals, our DFT code and VASP agreed within 0.05 eV on a centre and 1 point on a share nine times in ten, but another choice of orbitals often changes a share by 10 to 60% of itself, and typically moves a centre by 0.1 eV, or by 0.3 for an early metal's d and 0.7 for a metal's p."}, "notes": ["Our DFT code projects the states on free atoms' orbitals, made orthogonal by Löwdin's method, and our own script averages over energy, so counts and shares are approximate.", "A shell's centre is the mean energy of the middle 80% of its filled states, over all its element's atoms, and its marks are the means around their 10% and 90% points. Its count includes its share of the bonds, so a formally empty shell has one too.", "Energies are from the valence-band top, and states are counted down to −12 eV. A shell may have gaps between its marks, so its centre is a mean and needn't be a level. Weight in a distant band can pull a mark far out, and the centre too.", "The shares of the highest filled and the lowest empty state are means over any states that are degenerate with them. Those within 0.3 eV can differ, since a flatter band nearby can outweigh that state.", "The rest of the states lies in shells that aren't named, such as most elements' outer s, or in no orbital, as between the atoms.", "The remaining notes are on the crystal's structure and ground state.", "In a crystal of molecules, the gap in r²SCAN+rVV10 was typically 35 to 45% narrower than by G₀W₀ in our tests."], "caution": "Some of these results are doubtful; see the notes after them.", "structure": {"cell": {"a": 7.754, "b": 8.027, "c": 12.025, "alpha": 81.36, "beta": 74.3, "gamma": 82.77}, "sites": [["C", "2i", 0.0252, 0.3897, 0.2103], ["C", "2i", 0.0378, 0.1496, 0.8594], ["C", "2i", 0.1364, 0.6961, 0.7732], ["C", "2i", 0.1948, 0.2141, 0.8855], ["C", "2i", 0.2093, 0.6874, 0.8689], ["C", "2i", 0.2206, 0.7899, 0.6688], ["C", "2i", 0.3125, 0.9717, 0.3631], ["C", "2i", 0.3211, 0.4843, 0.3672], ["C", "2i", 0.327, 0.0712, 0.1541], ["C", "2i", 0.3602, 0.7665, 0.8616], ["C", "2i", 0.3717, 0.87, 0.6601], ["C", "2i", 0.4475, 0.8596, 0.756], ["C", "2i", 0.4503, 0.3539, 0.7771], ["H", "2i", -0.0103, 0.4169, 0.386], ["H", "2i", 0.0388, 0.748, 0.1819], ["H", "2i", 0.0526, 0.9012, 0.0596], ["H", "2i", 0.0839, 0.0502, 0.8027], ["H", "2i", 0.1468, 0.6144, 0.95], ["H", "2i", 0.1544, 0.3083, 0.9466], ["H", "2i", 0.1658, 0.8035, 0.5935], ["H", "2i", 0.1873, 0.0431, 0.1855], ["H", "2i", 0.2035, 0.91, 0.3498], ["H", "2i", 0.2822, 0.5324, 0.2024], ["H", "2i", 0.2562, 0.0573, 0.4296], ["H", "2i", 0.2813, 0.1116, 0.9187], ["H", "2i", 0.3296, 0.1972, 0.1055], ["H", "2i", 0.4049, 0.8739, 0.3955], ["H", "2i", 0.399, 0.9786, 0.0955], ["H", "2i", 0.4116, 0.754, 0.9379], ["H", "2i", 0.432, 0.9423, 0.5786], ["H", "2i", 0.4523, 0.4391, 0.607], ["O", "2i", 0.1171, 0.4468, 0.1146], ["O", "2i", 0.2988, 0.2941, 0.7753], ["O", "2i", 0.4843, 0.6634, 0.1401], ["N", "2i", 0.0812, 0.3988, 0.3088], ["N", "2i", 0.2309, 0.4858, 0.2877], ["N", "2i", 0.4016, 0.0636, 0.2534], ["N", "2i", 0.477, 0.5634, 0.3317], ["S", "2i", 0.2526, 0.3938, 0.506]], "relaxed_in": "r²SCAN+rVV10", "starting_structure": "a measured one from the Crystallography Open Database"}, "values": {"filled_shells": {"C 2p": {"electrons_per_atom": 2.6, "centre_eV": -5.74, "lower_mark_eV": -9.6, "upper_mark_eV": -2.4}, "H 1s": {"electrons_per_atom": 0.6, "centre_eV": -6.32, "lower_mark_eV": -10.5, "upper_mark_eV": -3.4}, "O 2p": {"electrons_per_atom": 4.5, "centre_eV": -4.56, "lower_mark_eV": -8.5, "upper_mark_eV": -1.9}, "N 2p": {"electrons_per_atom": 3.3, "centre_eV": -6.41, "lower_mark_eV": -11.1, "upper_mark_eV": -1.0}, "S 3p": {"electrons_per_atom": 4.4, "centre_eV": -2.1, "lower_mark_eV": -5.5, "upper_mark_eV": -0.9}}, "shares_within_0.3_eV_of_the_valence_band_top_percent": {"C 2p": 45, "N 2p": 40, "H 1s": 8, "S 3p": 3, "O 2p": 3, "the rest": 1}, "shares_within_0.3_eV_of_the_conduction_band_bottom_percent": {"C 2p": 60, "O 2p": 13, "N 2p": 12, "S 3p": 7, "H 1s": 3, "the rest": 5}, "shares_of_the_highest_filled_state_percent": {"C 2p": 45, "N 2p": 42, "H 1s": 8, "S 3p": 2, "O 2p": 1, "the rest": 1}, "shares_of_the_lowest_empty_state_percent": {"C 2p": 61, "O 2p": 14, "N 2p": 11, "S 3p": 5, "H 1s": 3, "the rest": 5}}, "ground_state": {"method": "r²SCAN+rVV10", "program": "our DFT code", "energy_above_hull_meV_per_atom": 192, "magnetic_order": "none"}, "notes_on_the_results": {"notes": ["What a shell has below the lowest energy that is counted, as in the 2s bands of N, O and F, is left out, so its count can be short. That limit may run through a band here, so the marks and centres of H 1s and N 2p may depend on it."]}, "run_times": {"this_property": ["Our DFT code, r²SCAN+rVV10 single point with density of states (78 atoms, 48 k-points, 280-point k-mesh for the density of states): 4.5 min on 16 vCPUs (Intel Xeon)."]}}